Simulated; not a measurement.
{"formula": "Na4Lu(CO3)3F", "space_group": "Cc", "property": "effective masses", "method": {"name": "r²SCAN without spin–orbit coupling or phonons, as the bare bands' conductivity masses, averaged over each edge's carriers at 300 K", "program": "The DFT code and BoltzTraP2 26.3.1", "known_error": "We have no test on bands as narrow as its holes', whose masses depend strongly on the functional, and whose real carriers often hop as small polarons, while in our tests the electrons' masses of 12 semiconductors were 8% off HSE06's."}, "notes": ["A carrier's mass is the harmonic mean over directions.", "The distance to the next band is the least at one k-point, among the states within 0.1 eV of the edge.", "A density-of-states mass gives the effective density of states at 300 K, and can lie under the conductivity mass where a band isn't parabolic.", "r²SCAN puts lutetium's filled 4f level too high, so it may form the valence top here or mix into it, where a real crystal's doesn't.", "Values are capped at 50 mₑ. A heavier mass is only rough, and the interpolation's noise can make it far too light.", "Coordinates of k are in the reciprocal axes of the conventional cell.", "The remaining notes are on the crystal's structure and ground state.", "The gap in r²SCAN is typically 20 to 30% too narrow, by our tests."], "values": {"electron_mass_mₑ": 0.73, "electron_masses_by_direction_mₑ": {"normal to the bc plane": 0.69, "along b": 0.75, "along c": 0.77}, "electron_density_of_states_mass_mₑ": 0.71, "effective_density_of_conduction_states_at_300_K_per_cm3": 1.5e+19, "conduction_bottom_at": "Γ", "distance_to_the_next_conduction_band_eV": 0.27, "hole_mass_mₑ": "over 50", "hole_masses_by_direction_mₑ": {"along b": "over 50", "at 3° from the normal to the bc plane": "over 50", "at 3° from c": "over 50"}, "hole_density_of_states_mass_mₑ": 26, "effective_density_of_valence_states_at_300_K_per_cm3": 3.3e+21, "valence_top_at": "zone-boundary point k = (0, 1, 0)", "distance_to_the_next_valence_band_eV": 0.0}, "structure": {"cell": {"a": 7.961, "b": 15.865, "c": 13.767, "beta": 101.15}, "sites": [["Na", "4a", 0, 0.0002, 0], ["Na", "4a", 0.118, 0.3912, 0.8352], ["Na", "4a", 0.1237, 0.4016, 0.581], ["Na", "4a", 0.1285, 0.3788, 0.3386], ["Na", "4a", 0.13, 0.3869, 0.0824], ["Na", "4a", 0.2334, 0.1776, 0.3948], ["Na", "4a", 0.2483, 0.1624, 0.1563], ["Na", "4a", 0.2602, 0.1806, 0.9166], ["Lu", "4a", 0.2498, 0.2069, 0.6444], ["Lu", "4a", 0.4913, 0.4796, 0.2543], ["C", "4a", 0.3512, 0.0129, 0.6764], ["C", "4a", 0.36, 0.0036, 0.9211], ["C", "4a", 0.4242, 0.32, 0.765], ["C", "4a", 0.4404, 0.2994, 0.5303], ["C", "4a", 0.4385, 0.307, 0.0216], ["C", "4a", 0.4449, 0.3047, 0.2639], ["O", "4a", 0.0023, 0.2561, 0.0979], ["O", "4a", 0.0359, 0.1215, 0.2709], ["O", "4a", 0.036, 0.1482, 0.9989], ["O", "4a", 0.0687, 0.1427, 0.5217], ["O", "4a", 0.097, 0.1628, 0.7583], ["O", "4a", 0.1875, 0.0001, 0.1609], ["O", "4a", 0.1957, 0.0127, 0.8882], ["O", "4a", 0.2691, 0.3331, 0.7171], ["O", "4a", 0.2749, 0.2974, 0.5013], ["O", "4a", 0.2918, 0.3227, 0.9717], ["O", "4a", 0.3205, 0.3568, 0.2386], ["O", "4a", 0.4073, 0.0899, 0.6803], ["O", "4a", 0.424, 0.0698, 0.44], ["O", "4a", 0.4291, 0.2314, 0.2943], ["O", "4a", 0.4529, 0.07, 0.9347], ["O", "4a", 0.4538, 0.0488, 0.1866], ["O", "4a", 0.4611, 0.2463, 0.8005], ["O", "4a", 0.4701, 0.2403, 0.0772], ["F", "4a", 0.3146, 0.4997, 0.3507], ["F", "4a", 0.3254, 0.4973, 0.1133]], "relaxed_in": "r²SCAN", "starting_structure": "a calculated one from the Materials Project"}, "ground_state": {"method": "r²SCAN", "program": "dft", "energy_above_hull_meV_per_atom": 0, "magnetic_order": "none"}, "notes_on_the_results": {"notes": ["Holes, whose edge lies at the zone-boundary point k = (0, 1, 0): 170 mₑ along b, 590 at 3° from the normal to the bc plane and 1600 at 3° from c, with a harmonic mean of 370. Their density-of-states mass, with all bands and valleys, is 25.6 mₑ. Two bands meet at the edge, to within 5 meV."]}, "run_times": {"this_property": ["r²SCAN single point with band energies, 6 runs (72 atoms, 12 k-points): from 16 s (bands at 1 k-point) to 7.3 min (bands at 320 k-points) on 16 vCPUs (AMD EPYC), summing to 18 min.", "BoltzTraP2, band interpolation and Boltzmann transport (72 atoms, 8 bands, 212 irreducible k-points): 2 s on 4 vCPUs (AMD EPYC).", "Together these used 4.9 vCPU-hours."]}}